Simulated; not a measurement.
{"material": "amorphous SiO₂/largely crystalline HfO₂ with an oxide layer of 75% Sc and 25% Sm", "family": "dipole layers between amorphous silica and largely crystalline hafnia", "design": {"dopant": "Sm", "codopant": "Sc", "share": 75}, "added_cations_1e14_per_cm2": {"Sc": 5.44, "Sm": 1.81}, "method": "Learned potentials made this structure. NEP89 quenched the two films, and PET-MAD relaxed them, and then, with every mass set to 25 u, melted the middle of the stack at 5000 K, held it at 3200 K for 4.5 ps, cooled it to 1400 K in 9 ps and then to 100 K, and relaxed it. r²SCAN in our DFT code at 500 eV (PAW, Γ point, dipole correction) then relaxed it for up to 12 steps, towards 0.12 eV/Å. Atoms tagged 0 stayed where the potentials put them, and those tagged 2 moved as one body. The undoped stacks' and crystalline oxides' values were calculated beforehand in our DFT code, with the same PAW files. A threshold shift is the vacuum step of a blank, which is the same stack with a layer of HfO₂, less this stack's. The learned potential is poor for open 4f shells, so it melted Y in place of Sm, and only the DFT relaxation tells the two apart. There Sm is trivalent, with its 4f electrons held in the core, so their levels are left out of the gap.", "check_against_measurements": "This method missed its check: for six elements, differences between mean shifts were 0.32 V off, where 0.25 was allowed and predicting no change gives 0.44. That supports a large change's direction, and not its size. The other quantities are unchecked. Measured with Sc alone, in other stacks: −0.05 V for a whole film of its oxide, with fixed charge taken out (Adachi et al., ECS Transactions 11(4), 157, 2007). No measured shift was compared for Sm.", "limits": "There is no silicon channel, gate metal or fixed charge, and the layer was put at the interface by hand. The potentials have no explicit long-range electrostatics. PET-MAD's energies favour large dipoles more than r²SCAN's do, so it probably exaggerates differences between layers. The slab's free faces can set its gap. The melt's height is fixed by an assumed volume for each oxide, which the added thickness mostly repeats.", "note": "This is one small glass. Its step scatters from glass to glass by 0.6 to 1.2 V, depending on the layer, so only the mean of many is a prediction. A state's shares are as our DFT code divides it among the atoms, and another division would give other shares.", "caution": "Some of these results are doubtful; see the notes after them.", "zero_of_the_shifts": "The blank only adds HfO₂ to HfO₂, which should shift nothing, yet its vacuum step lies 0.26 ± 0.05 V from that of the stack with no layer, for an unknown cause. So the zero of these shifts is unsure by about that much, and those from the blank were mostly more negative than the measured ones. This layer's mean shift is negative from the blank and positive from the stack with no layer, so the calculation doesn't show which way it moves a threshold.", "threshold_shift_of_all_cells_V": {"mean": -0.193, "standard_error": 0.064, "cells": 128, "mean_from_the_stack_with_no_layer": 0.072}, "r2SCAN": {"vacuum_step_hafnia_less_silica_eV": -2.714, "slab_gap_eV": 3.241, "highest_filled_state_shares": {"O": 0.95, "Si": 0.03, "Hf": 0.0, "Sc": 0.01, "Sm": 0.0}, "lowest_empty_state_shares": {"O": 0.42, "Si": 0.0, "Hf": 0.57, "Sc": 0.01, "Sm": 0.0}, "threshold_shift_V": 1.074, "largest_force_left_eV_per_angstrom": 0.095, "dopants": {"Sc": {"effective_coordination_number": 4.63, "oxygen_bond_angstrom": 2.06, "share_of_its_oxygens_on_Si": 0.38, "share_of_its_oxygens_on_Hf": 0.58}, "Sm": {"effective_coordination_number": 6.48, "oxygen_bond_angstrom": 2.408, "share_of_its_oxygens_on_Si": 0.47, "share_of_its_oxygens_on_Hf": 0.67}}, "Si_O_Si_bridges": 42, "oxygens_on_one_Si": 12, "O_O_bonds": 0}, "HSE06_on_that_structure": {"vacuum_step_hafnia_less_silica_eV": -2.929, "slab_gap_eV": 4.239}, "structure_from_the_learned_potentials": {"cell_angstrom": [10.5, 10.5, 29.0], "elements": "O O Si O Si O Si O O O O Si O Si O O Si O O O O O O Si O O O O Si O O O Si Si Si O O Si O O Si O Si O O Si Si O O Si O Si Si O Si Si O O O O O O O O O O O Si O O Si Si O O Hf Hf O O O Hf Hf O O O O Hf Hf O Hf O Hf Hf O O O O O O O Hf Hf O O O O O O O O O Hf Hf O O O Hf Hf O O Hf O Hf O O O O Hf O Hf Hf O Hf Hf O O O O O Hf O Hf O O O Sc O O O Sm O O Sc Sc O Sc Sc Sc O O O Sm O O O", "tags": "00001100111011010101000000110000100001011011001110101111010001100100101011122122111212212221211121221111211112211212122221222111222112221212122111111111111111111111", "positions_angstrom": [[2.664, 7.051, 7.547], [5.564, 3.476, 8.019], [6.219, 0.589, 7.049], [2.446, 10.055, 8.959], [4.898, 4.066, 11.985], [5.574, 0.198, 10.336], [6.163, 3.412, 6.518], [1.375, 8.033, 5.514], [9.432, 9.22, 13.739], [6.81, 6.423, 10.049], [0.06, 7.549, 12.047], [8.824, 4.387, 7.336], [5.298, 5.661, 11.924], [7.037, 1.816, 12.406], [7.292, 1.156, 8.161], [0.027, 5.345, 10.322], [5.41, 6.345, 6.025], [4.196, 7.034, 9.922], [6.736, 7.254, 5.715], [8.025, 9.908, 10.287], [0.376, 8.959, 7.766], [8.032, 5.595, 8.016], [9.531, 3.603, 8.576], [0.558, 3.048, 8.598], [3.46, 4.846, 8.597], [6.916, 9.828, 6.314], [3.799, 4.087, 13.193], [7.506, 1.869, 10.843], [0.179, 8.973, 6.168], [4.008, 6.889, 5.331], [3.392, 2.081, 8.619], [5.607, 4.732, 5.701], [0.519, 4.171, 11.326], [7.649, 8.38, 6.506], [3.836, 6.4, 8.474], [9.908, 4.815, 6.196], [5.872, 1.86, 6.052], [0.061, 8.727, 14.799], [5.21, 6.528, 7.623], [1.363, 7.634, 9.744], [2.577, 5.147, 13.388], [7.77, 8.082, 8.117], [5.516, 6.881, 10.868], [9.223, 7.39, 9.96], [9.162, 8.438, 5.869], [3.307, 0.58, 7.996], [7.99, 6.831, 9.058], [5.793, 5.249, 17.991], [5.998, 3.043, 12.576], [0.934, 4.253, 6.09], [1.802, 4.958, 11.995], [4.21, 3.451, 8.882], [7.142, 0.637, 9.802], [7.86, 7.81, 16.038], [1.113, 9.174, 9.205], [5.376, 9.86, 11.738], [0.987, 2.714, 5.469], [6.453, 0.243, 12.734], [1.383, 4.032, 7.62], [1.86, 5.415, 5.457], [4.829, 0.07, 7.745], [4.518, 3.523, 10.503], [0.967, 3.037, 10.192], [2.594, 0.757, 6.541], [7.766, 3.491, 6.537], [3.001, 6.624, 13.938], [0.278, 0.039, 5.661], [2.464, 6.873, 5.927], [6.052, 8.731, 18.173], [0.528, 1.597, 7.85], [0.186, 6.909, 10.598], [1.073, 1.298, 6.32], [0.8, 6.928, 19.996], [0.03, 1.803, 17.959], [7.039, 5.311, 19.641], [2.461, 8.718, 23.249], [0.991, 8.721, 21.855], [1.691, 1.433, 15.566], [8.962, 8.729, 21.648], [2.463, 1.716, 23.248], [7.295, 8.924, 19.753], [8.018, 0.427, 19.344], [8.986, 8.84, 18.422], [1.316, 10.469, 23.669], [5.487, 3.6, 20.081], [2.462, 5.214, 23.246], [10.379, 3.467, 22.133], [0.201, 3.519, 19.967], [7.716, 5.219, 23.233], [3.76, 6.966, 23.618], [5.125, 6.968, 22.143], [1.306, 3.254, 16.031], [3.759, 10.467, 23.624], [3.163, 3.799, 16.655], [5.84, 8.333, 14.376], [2.479, 0.463, 18.357], [8.962, 1.718, 21.651], [8.62, 5.638, 17.982], [0.994, 5.216, 21.85], [5.123, 10.468, 22.145], [1.596, 5.068, 19.594], [5.868, 8.304, 11.546], [5.229, 1.869, 18.141], [7.853, 7.065, 19.976], [3.708, 8.722, 21.663], [5.397, 6.724, 20.094], [7.685, 0.496, 16.48], [9.753, 3.472, 15.94], [2.705, 3.254, 19.399], [6.238, 8.719, 21.849], [5.126, 3.467, 22.142], [9.14, 0.235, 17.648], [7.87, 3.36, 19.14], [6.24, 1.716, 21.856], [0.01, 7.212, 15.473], [10.381, 6.968, 22.131], [1.635, 8.704, 19.514], [9.013, 6.971, 23.601], [6.57, 10.466, 23.667], [7.715, 8.719, 23.234], [8.966, 5.22, 21.648], [4.722, 7.14, 18.276], [1.315, 3.468, 23.669], [9.011, 10.471, 23.611], [3.712, 1.715, 21.662], [0.516, 10.39, 20.018], [1.927, 10.214, 16.44], [10.234, 9.759, 16.128], [7.717, 1.717, 23.238], [10.377, 10.471, 22.136], [3.76, 3.464, 23.618], [1.31, 1.725, 19.543], [6.581, 1.846, 19.664], [6.24, 5.219, 21.848], [6.57, 3.472, 23.664], [1.318, 6.965, 23.664], [3.533, 8.639, 18.961], [9.01, 3.47, 23.604], [9.334, 7.307, 17.18], [3.712, 5.214, 21.662], [4.326, 3.756, 18.229], [0.994, 1.719, 21.854], [6.572, 6.97, 23.662], [5.578, 10.492, 20.049], [6.378, 6.606, 15.299], [1.261, 8.281, 17.616], [7.418, 5.158, 14.58], [1.62, 4.656, 14.656], [7.453, 9.805, 14.707], [0.279, 9.917, 10.348], [4.364, 6.903, 16.27], [3.863, 8.602, 14.231], [4.566, 10.299, 18.167], [8.076, 1.943, 13.622], [9.47, 3.823, 17.964], [9.434, 9.163, 11.464], [8.776, 3.791, 14.118], [3.146, 5.788, 18.532], [3.833, 9.8, 16.206], [0.824, 4.842, 17.678], [2.229, 6.34, 16.205], [9.999, 3.8, 12.5], [4.033, 9.737, 12.612], [1.681, 9.018, 14.705]]}, "structure_after_r2SCAN": {"cell_angstrom": [10.5, 10.5, 29.0], "elements": "O O Si O Si O Si O O O O Si O Si O O Si O O O O O O Si O O O O Si O O O Si Si Si O O Si O O Si O Si O O Si Si O O Si O Si Si O Si Si O O O O O O O O O O O Si O O Si Si O O Hf Hf O O O Hf Hf O O O O Hf Hf O Hf O Hf Hf O O O O O O O Hf Hf O O O O O O O O O Hf Hf O O O Hf Hf O O Hf O Hf O O O O Hf O Hf Hf O Hf Hf O O O O O Hf O Hf O O O Sc O O O Sm O O Sc Sc O Sc Sc Sc O O O Sm O O O", "tags": "00001100111011010101000000110000100001011011001110101111010001100100101011122122111212212221211121221111211112211212122221222111222112221212122111111111111111111111", "positions_angstrom": [[2.664, 7.051, 7.547], [5.564, 3.476, 8.019], [6.219, 0.589, 7.049], [2.446, 10.055, 8.959], [4.988, 4.172, 11.93], [5.553, 0.316, 10.222], [6.163, 3.412, 6.518], [1.375, 8.033, 5.514], [9.425, 9.364, 13.48], [6.83, 6.468, 10.052], [0.057, 7.505, 12.047], [8.824, 4.387, 7.336], [5.329, 5.778, 11.908], [7.047, 1.908, 12.296], [7.292, 1.156, 8.161], [0.017, 5.346, 10.266], [5.41, 6.345, 6.025], [4.185, 7.064, 9.904], [6.736, 7.254, 5.715], [7.974, 9.963, 10.306], [0.376, 8.959, 7.766], [8.032, 5.595, 8.016], [9.531, 3.603, 8.576], [0.558, 3.048, 8.598], [3.46, 4.846, 8.597], [6.916, 9.828, 6.314], [3.87, 4.148, 13.119], [7.505, 1.957, 10.747], [0.179, 8.973, 6.168], [4.008, 6.889, 5.331], [3.392, 2.081, 8.619], [5.607, 4.732, 5.701], [0.578, 4.178, 11.23], [7.649, 8.38, 6.506], [3.836, 6.4, 8.474], [9.908, 4.815, 6.196], [5.872, 1.86, 6.052], [0.051, 8.844, 14.515], [5.21, 6.528, 7.623], [1.375, 7.642, 9.748], [2.649, 5.228, 13.152], [7.77, 8.082, 8.117], [5.525, 6.973, 10.815], [9.244, 7.406, 9.938], [9.162, 8.438, 5.869], [3.307, 0.58, 7.996], [8.007, 6.833, 9.043], [5.834, 5.437, 17.567], [6.184, 3.259, 12.534], [0.934, 4.253, 6.09], [1.922, 4.964, 11.755], [4.21, 3.451, 8.882], [7.136, 0.692, 9.757], [7.848, 7.941, 15.816], [1.12, 9.175, 9.19], [5.322, 9.979, 11.603], [0.987, 2.714, 5.469], [6.315, 0.426, 12.621], [1.383, 4.032, 7.62], [1.86, 5.415, 5.457], [4.829, 0.07, 7.745], [4.584, 3.556, 10.493], [1.0, 3.005, 10.164], [2.594, 0.757, 6.541], [7.766, 3.491, 6.537], [3.053, 6.722, 13.626], [0.278, 0.039, 5.661], [2.464, 6.873, 5.927], [6.071, 8.94, 17.757], [0.528, 1.597, 7.85], [0.201, 6.901, 10.586], [1.073, 1.298, 6.32], [0.853, 7.121, 19.596], [0.183, 2.004, 17.565], [7.096, 5.48, 19.213], [2.514, 8.908, 22.827], [1.044, 8.911, 21.434], [1.682, 1.555, 15.118], [9.015, 8.92, 21.226], [2.516, 1.906, 22.826], [7.297, 9.082, 19.356], [8.072, 0.562, 19.115], [9.01, 9.009, 18.103], [1.369, 10.66, 23.248], [5.54, 3.776, 19.667], [2.516, 5.404, 22.824], [10.432, 3.658, 21.711], [0.261, 3.691, 19.574], [7.769, 5.41, 22.811], [3.814, 7.157, 23.197], [5.178, 7.159, 21.721], [1.292, 3.348, 15.664], [3.812, 10.658, 23.202], [3.127, 3.865, 16.336], [5.9, 8.522, 14.098], [2.543, 0.638, 17.988], [9.015, 1.909, 21.229], [8.624, 5.74, 17.668], [1.047, 5.407, 21.428], [5.176, 10.659, 21.724], [1.649, 5.256, 19.197], [5.837, 8.432, 11.418], [5.256, 2.056, 17.722], [7.912, 7.231, 19.574], [3.761, 8.913, 21.241], [5.467, 6.94, 19.681], [7.76, 0.812, 16.405], [9.754, 3.618, 15.643], [2.782, 3.464, 19.054], [6.291, 8.91, 21.428], [5.18, 3.658, 21.721], [9.262, 0.413, 17.445], [7.927, 3.497, 18.794], [6.293, 1.907, 21.434], [-0.05, 7.35, 15.201], [10.434, 7.159, 21.71], [1.686, 8.912, 19.146], [9.066, 7.162, 23.179], [6.623, 10.657, 23.246], [7.768, 8.91, 22.813], [9.019, 5.411, 21.226], [4.765, 7.331, 17.865], [1.368, 3.659, 23.248], [9.064, 10.662, 23.189], [3.765, 1.906, 21.24], [0.531, 10.6, 19.594], [1.938, 10.392, 16.068], [10.21, 9.95, 15.797], [7.77, 1.908, 22.817], [10.43, 10.662, 21.714], [3.813, 3.654, 23.197], [1.426, 1.929, 19.172], [6.615, 2.004, 19.227], [6.293, 5.41, 21.427], [6.624, 3.662, 23.242], [1.371, 7.156, 23.242], [3.559, 8.8, 18.541], [9.063, 3.66, 23.182], [9.324, 7.439, 16.914], [3.765, 5.405, 21.241], [4.376, 3.94, 17.821], [1.047, 1.91, 21.432], [6.625, 7.161, 23.241], [5.571, 10.684, 19.639], [6.417, 6.778, 14.966], [1.243, 8.524, 17.283], [7.493, 5.324, 14.332], [1.609, 4.803, 14.364], [7.509, 10.102, 14.533], [0.273, 9.929, 10.315], [4.412, 7.126, 15.875], [3.919, 8.689, 13.996], [4.591, 10.485, 17.748], [8.102, 1.911, 13.513], [9.524, 3.962, 17.634], [9.406, 9.143, 11.354], [8.724, 3.88, 13.893], [3.203, 5.961, 18.134], [3.846, 9.985, 15.84], [0.832, 5.05, 17.332], [2.176, 6.541, 15.868], [10.099, 3.811, 12.437], [3.951, 9.857, 12.414], [1.683, 9.067, 14.456]]}, "notes_on_the_results": {"known_limit": "Where our DFT code holds a lanthanide's 4f shell in the core, it uses pslibrary's PAW files with an added f projector. That projector was set by agreement with VASP, so a repeat in VASP isn't wholly independent. "}, "run_times": ["melt and quench of 2 cells with the learned potential PET-MAD, 64 runs (164 atoms): 2,531 to 5,647 s each on 4 vCPUs (AMD EPYC, Intel Xeon).", "r²SCAN relaxation in our DFT code, 128 runs (164 atoms): 131 to 772 s each on 16 vCPUs (AMD EPYC, Intel Xeon).", "HSE06 single point in our DFT code, 4 runs (164 atoms): 539 to 1,003 s each on 16 vCPUs (AMD EPYC, Intel Xeon)."]}